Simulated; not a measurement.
{"formula": "K2LiCaBr5", "space_group": "Cmc2_1", "property": "electric field gradients and quadrupole couplings", "method": {"name": "r²SCAN+rVV10", "program": "dft", "known_error": "In our tests on 74 crystals, 83 quadrupole couplings of various elements lay typically 10% from the measured ones, and within 25% four times in five, though small ones can be far off."}, "notes": ["The gradients are for atoms at rest. Vzz is the tensor's principal value of largest size. A coupling is the size of eQVzz/h, for the isotope's tabulated quadrupole moment Q (Stone, IAEA, INDC(NDS)-0833, 2021). A site's number counts its element's sites in the structure's order.", "The remaining notes are on the crystal's structure and ground state.", "The gap of a halide in r²SCAN+rVV10 is typically 25 to 35% too narrow, by our tests."], "caution": "Some of these results are doubtful; see the notes after them.", "structure": {"cell": {"a": 4.318, "b": 18.561, "c": 13.5}, "sites": [["K", "4a", 0, 0.1054, 0], ["K", "4a", 0, 0.1269, 0.3616], ["Li", "4a", 0, 0.4512, 0.244], ["Ca", "4a", 0, 0.2053, 0.6602], ["Br", "4a", 0, 0.0504, 0.6489], ["Br", "4a", 0, 0.2875, 0.0158], ["Br", "4a", 0, 0.3103, 0.3053], ["Br", "4a", 0, 0.3571, 0.6773], ["Br", "4a", 0, 0.4961, 0.9082]], "relaxed_in": "r²SCAN+rVV10", "starting_structure": "a calculated one from the Alexandria database"}, "values": {"sites": {"K1": {"Vzz_1e21_V_per_m2": 1.22, "asymmetry": 0.96, "isotope": "39K", "quadrupole_coupling_size_MHz": 1.78, "highest_NQR_line_MHz": 1.02}, "K2": {"Vzz_1e21_V_per_m2": 0.89, "asymmetry": 0.24, "isotope": "39K", "quadrupole_coupling_size_MHz": 1.29, "highest_NQR_line_MHz": 0.654}, "Li": {"Vzz_1e21_V_per_m2": 0.124, "asymmetry": 0.44, "isotope": "7Li", "quadrupole_coupling_size_MHz": 0.12, "highest_NQR_line_MHz": 0.062}, "Ca": {"Vzz_1e21_V_per_m2": -1.35, "asymmetry": 0.81, "isotope": "43Ca", "quadrupole_coupling_size_MHz": 1.33, "highest_NQR_line_MHz": 0.264}, "Br1": {"Vzz_1e21_V_per_m2": -4.48, "asymmetry": 0.12, "Vzz_axis": "along c", "isotope": "79Br", "quadrupole_coupling_size_MHz": 33.4, "highest_NQR_line_MHz": 16.7}, "Br2": {"Vzz_1e21_V_per_m2": -7.0, "asymmetry": 0.65, "Vzz_axis": "at 84° to its shortest bond (to Ca)", "isotope": "79Br", "quadrupole_coupling_size_MHz": 52.2, "highest_NQR_line_MHz": 27.9}, "Br3": {"Vzz_1e21_V_per_m2": -2.85, "asymmetry": 0.98, "isotope": "79Br", "quadrupole_coupling_size_MHz": 21.3, "highest_NQR_line_MHz": 12.2}, "Br4": {"Vzz_1e21_V_per_m2": -3.27, "asymmetry": 0.96, "Vzz_axis": "along a", "isotope": "79Br", "quadrupole_coupling_size_MHz": 24.4, "highest_NQR_line_MHz": 13.9}, "Br5": {"Vzz_1e21_V_per_m2": 1.49, "asymmetry": 0.85, "Vzz_axis": "along c", "isotope": "79Br", "quadrupole_coupling_size_MHz": 11.1, "highest_NQR_line_MHz": 6.2}}}, "ground_state": {"method": "r²SCAN+rVV10", "program": "dft", "energy_above_hull_meV_per_atom": 5, "magnetic_order": "none"}, "notes_on_the_results": {"notes": ["By Löwdin's projections, Br1's p orbital along the axis of Vzz holds 1.91 electrons, and the two across it 1.87 each on average; Br2's p orbital along the axis of Vzz holds 1.90 electrons, and the two across it 1.85 each on average; Br4's p orbital along the axis of Vzz holds 1.91 electrons, and the two across it 1.88 each on average. These counts move charge from anions to cations, so they compare only between sites with like neighbours, and to about 0.03 electron. In our tests an imbalance of under 0.2 electron followed the gradient poorly.", "Where the asymmetry is near 1, Vzz's sign and axis say little."]}, "run_times": {"this_property": ["r²SCAN+rVV10 single point with electric field gradients (18 atoms, 80 k-points): 7 s on 16 vCPUs (AMD EPYC).", "r²SCAN+rVV10 single point (18 atoms, 80 k-points): 24 s on 16 vCPUs (Intel Xeon).", "Together these used 8.3 vCPU-minutes."]}}